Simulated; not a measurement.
{"formula": "InAl3N4", "space_group": "Cm", "property": "barrier to an ion's migration", "of": {"ion": "Al", "charge": 3, "mechanism": "interstitial", "path": "the easiest that leads in all three directions"}, "method": {"name": "r²SCAN in a supercell, on paths from nudged elastic bands in the learned potential PET-MAD", "program": "The DFT code, with UPET 0.3.1 and ASE 3.30 for the paths", "known_error": "For insulators' own interstitials we have compared only four barriers with measurements, and plain r²SCAN was 0.2 to 0.4 eV too low for F in three fluorites, and 0.06 for Ag in AgBr; the highest of those barriers is about 1.0 eV."}, "notes": ["The barrier is the least energy, above the lowest form of one isolated interstitial, at which the hops that were found join into one network in three directions. The energy to make the interstitial, its binding to other defects, and zero-point motion are left out.", "The supercell has 72 atoms and repeats every 9.6 Å, with the crystal's lattice held. The interstitial is made by adding Al³⁺, against a uniform background charge, so no polaron goes with it. A real interstitial may take a lower charge than that.", "The potential's own values, the hops' lengths and the size corrections come from structures that the learned potential PET-MAD relaxed and DFT didn't. The potential was trained on r²SCAN, and has no notion of charge.", "Each energy has its own size correction, for the strain between the defect and its periodic copies, which the potential finds in a cell of 288 atoms. By a sum over point charges, the charge's interaction with its copies makes the barrier too high by about 2.0 eV divided by the static permittivity, which wasn't calculated.", "The ions may move in turn, so at the saddle the one that moves farthest needn't be in the bottleneck.", "Within one search, any second potential only recalculates the energies, with no atom moved, and its figures aren't given here.", "An element's sites are numbered in the order in which the structure lists them.", "Fixed settings of the search for hops, unless a run says otherwise: BFGS relaxes the defect's forms to 0.015 eV/Å or for 150 steps, whichever comes first. A band starts with 5 to 9 images between its ends, and has springs of 1 eV/Å² and the improved tangent. FIRE moves it to 0.3 eV/Å or for 25 steps, and then, with its top image climbing and looser limits for the others, to 0.04 eV/Å or for 80 steps. A band that passes a resting place is split there. A top image that hasn't settled is then moved on its own, by BFGS. A hop is given up if its ends relax to other places, if over 0.12 eV/Å is left on its top image, or if an atom jumps over 2.2 Å between images. In a larger cell BFGS relaxes each form and saddle to 0.01 eV/Å or for 110 steps, with a saddle kept from moving along its band. Any band still running 120 minutes into the search is stopped, and so is any relaxation at 180 minutes.", "Fixed settings of DFT's correction of a hop: it takes up to 10 quasi-Newton steps, which start from the potential's force constants and move no atom over 0.2 Å. They end once the next is predicted to change the energy by under 0.02 eV, or 0.06 after the last that is allowed, and that change is added. A saddle whose first forces reach 0.15 eV/Å (rms) is also tested by a step off it, if any step is left.", "The remaining notes are on the crystal's structure and ground state.", "The gap in r²SCAN is typically 20 to 30% too narrow, by our tests."], "caution": "Some of these results are doubtful; see the notes after them.", "values": {"barrier_in_all_three_directions_eV": 1.65, "hops_calculated_in_DFT": [{"between": "form B and form C", "atoms_move_by_Å": [1.68, 1.64, 0.97], "saddle_above_the_lowest_form_eV": 1.42}, {"between": "form A and form C", "atoms_move_by_Å": [2.81, 1.98, 0.97], "saddle_above_the_lowest_form_eV": 1.42}, {"between": "form B and form C", "atoms_move_by_Å": [2.22, 1.64, 0.97], "saddle_above_the_lowest_form_eV": 1.45}, {"between": "form C and form C", "atoms_move_by_Å": [2.55, 2.33, 1.77, 0.97], "saddle_above_the_lowest_form_eV": 1.65}, {"between": "form C and form C", "atoms_move_by_Å": [2.55, 2.33, 1.77, 0.97], "saddle_above_the_lowest_form_eV": 1.66}, {"between": "form A and form C", "atoms_move_by_Å": [2.44, 2.29, 0.97], "saddle_above_the_lowest_form_eV": 1.86}, {"between": "form A and form C", "atoms_move_by_Å": [1.89, 1.77], "saddle_above_the_lowest_form_eV": 1.87}], "energy_above_the_lowest_form_eV": {"form A": 0.0, "form B": 0.0}, "neighbours_of_the_ion_that_moves_farthest": {"at_the_limiting_saddle": "3 N at 1.74 to 1.81 Å and 3 Al at 2.43 to 2.70 Å", "nearest_other_atom_there": "N at 2.65 Å", "nearest_N_there_had_they_not_moved": "1.54 to 1.84 Å"}, "size_correction_in_the_barrier_eV": -0.02, "by_the_learned_potential_alone": {"barrier_in_all_three_directions_eV": null, "energies_along_the_limiting_hop_without_size_correction_eV": [0.51, 1.1, 1.77, 1.01, 0.31, 0.62, 1.3, 1.0, 0.51], "limiting_hop_bows_by_Å": 1.3}}, "structure": {"cell": {"a": 11.774, "b": 3.202, "c": 5.575, "beta": 117.84}, "sites": [["In", "2a", 0, 0, 0], ["Al", "2a", 0.2443, 0, 0.5813], ["Al", "2a", 0.4968, 0, 0.5036], ["Al", "2a", 0.7546, 0, 0.0932], ["N", "2a", 0.2037, 0, 0.2049], ["N", "2a", 0.4232, 0, 0.734], ["N", "2a", 0.6861, 0, 0.6944], ["N", "2a", 0.9375, 0, 0.2983]], "relaxed_in": "r²SCAN", "starting_structure": "an ordered model of a disordered alloy, made by putting other elements into a structure from the Materials Project or the Crystallography Open Database and relaxing it with the learned potential PET-OMat"}, "ground_state": {"method": "r²SCAN", "program": "dft", "energy_above_hull_meV_per_atom": 85, "magnetic_order": "none"}, "notes_on_the_results": {"notes": ["As the potential relaxes it, without DFT, the interstitial can rest in several forms. Form A is at (0.84, 0.00, 0.50), with 5 N at 1.88 to 2.19 Å, 1 more N at 2.42 Å and 1 In at 2.74 Å. Form B, which is 0.04 eV higher, is a pair of Al atoms 2.51 Å apart, in place of one on a site of Al3. Form C, which is 0.52 eV higher, is a pair of Al atoms 2.53 Å apart, in place of one on a site of Al2.", "For the lowest interstitial and the other form, DFT's energy is that of a structure which the potential relaxed and DFT didn't, since DFT's forces on it were already small. The path also needs 2 other kinds of hop, with lower saddles, which this calculation left to the potential.", "In the potential, and before any correction for the cell's size, the limiting hop has a resting place on the way, 1.46 eV below the saddle.", "On the potential's interstitial and saddle, r²SCAN found forces of 0.09 eV/Å (rms). Relaxing the saddle in r²SCAN moved atoms by up to 0.05 Å. That took 1 step for the saddle.", "The easiest path, which crosses the crystal along b, takes 1.25 eV without a size correction, by a calculation that rests partly on structures which only the potential relaxed.", "The potential's own barrier has no value, since the top of a hop that may decide the barrier changes from 1.56 to 1.08 eV between supercells of 72 and 288 atoms. Taken as they stand, its energies give 1.75 eV.", "The search follows a limited number of forms and hops, and can miss a lower path. Of 40 candidate hops, 26 were followed to a saddle, and 7 of those proved to be several hops in a row."]}, "run_times": {"this_property": ["The learned potential PET-MAD, relaxations and nudged elastic bands for an interstitial's hops (73 atoms, at least 26 paths, minima and saddles relaxed again with 289 atoms): 70 min on 16 vCPUs (Intel Xeon).", "The learned potential PET-MAD, finite-difference Hessian to precondition DFT's steps, 9 runs (73 atoms): 37 to 96 s each on 4 vCPUs, summing to 9.9 min.", "r²SCAN single point, 16 runs (73 atoms, 1 k-point, charged cell): 8 to 31 s each on 4 vCPUs, summing to 4.3 min.", "Together these used 20 vCPU-hours."]}}